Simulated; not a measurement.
{"formula": "YIn3S6", "space_group": "P2_1/m", "property": "point defect", "of": {"defect": "Fe on In's site", "site": ["In", "2e", 0.9824, 0.25, 0.7048]}, "method": {"name": "HSE06 supercell at one k-point, with the atoms held where r²SCAN left them after a search in PBEsol, and corrected for its size", "program": "VASP 6.6.1, with our DFT code for the band gap and the permittivities, and pydefect 0.10.1 for the correction", "known_error": "Twelve levels of V to Ni in five semiconductors, none an oxide or halide, lay 0.2 eV too near the valence band on average and up to 0.75."}, "notes": ["Where Fe has a partly filled d or f shell, its levels are less sure, since its structures and spins come from semilocal functionals, and a hybrid too can misplace such a shell.", "Only the nearest neighbours are listed, so longer bonds may be left out.", "The remaining notes are on the crystal's structure and ground state.", "The gap in r²SCAN is typically 20 to 30% too narrow, by our tests."], "caution": "Some of these results are doubtful; see the notes after them.", "values": {"host_band_gap_eV": 1.98, "stable_charges": [3, 0], "transition_levels": [{"charges": "+3/0", "above_valence_band_eV": 0.33, "below_conduction_band_eV": 1.64}]}, "structure": {"cell": {"a": 10.85, "b": 3.852, "c": 11.221, "beta": 111.95}, "sites": [["Y", "2e", 0.2019, 0.25, 0.051], ["In", "2e", 0.334, 0.25, 0.4387], ["In", "2e", 0.5962, 0.25, 0.1692], ["In", "2e", 0.9824, 0.25, 0.7048], ["S", "2e", 0.1049, 0.25, 0.4515], ["S", "2e", 0.2396, 0.25, 0.7976], ["S", "2e", 0.5616, 0.25, 0.3961], ["S", "2e", 0.5895, 0.25, 0.9283], ["S", "2e", 0.7606, 0.25, 0.7449], ["S", "2e", 0.9631, 0.25, 0.101]], "relaxed_in": "r²SCAN", "starting_structure": "a calculated one from the Alexandria database"}, "ground_state": {"method": "r²SCAN", "program": "our DFT code", "energy_above_hull_meV_per_atom": 34, "magnetic_order": "none"}, "notes_on_the_results": {"notes": ["Charges from +3 to −3 were calculated, in a supercell of 60 atoms whose images lie 10.8 Å apart. There, at one mean-value k-point, away from Γ, VASP relaxed 37 defect structures with PBEsol, and then, with r²SCAN, the best at each charge that the defect held. A relaxation stops, often at its first step in the second functional, once it is predicted to gain under 4 meV more in the first or 8 meV in the second, and that gain is counted. One that runs out of steps may have up to 50 meV left. The size correction (after Kumagai and Oba) uses a static permittivity of 17 to 22 by axis. Of three sites it is on the one that is lowest at a charge of −1, by 0.37 and 0.41 eV in PBEsol. Its other charges were started only there, and on another site its levels may differ.", "VASP then ran HSE06 on six of the defect's structures and on the perfect cell, with the atoms held. Those are the states that were stable in r²SCAN or might become so, with any other spin that lay lowest in PBEsol but that neither of the two could hold, and the hybrid hasn't tested any other charge. The valence-band top is the perfect cell's highest level, moved by r²SCAN's step from its k-point to the true top, and the gap of 2.0 eV is HSE06's by our DFT code.", "As the Fermi level rises through the gap, the defect's charge goes from +3 to 0. (+3/0) lies 0.33 eV above the valence-band top and 1.64 eV below the conduction-band bottom. It takes more than one electron at once (negative U), and there the charge +2 lies 0.70 eV higher and +1 lies 0.30 eV higher. No negative state was found to be stable in the gap (though the crossing (0/−1) lies only 0.36 eV inside the conduction band).", "Counting from the valence-band top, the study from r²SCAN's energies, in the same gap, has (+3/0) at 0.41 eV; (0/−1) at 1.90 eV.", "At a charge of 0, with five unpaired electrons and 86% of the atoms' spin on one Fe, it has 6 S at 2.38 to 2.70 Å, where In had 6 S at 2.54 to 2.80 Å. At a charge of +3, with four unpaired electrons and 86% of the atoms' spin on one Fe, it has 6 S at 2.28 to 2.54 Å, where In had 6 S at 2.54 to 2.80 Å, and lies 0.4 Å off the site, and two S have formed a bond of 2.10 Å.", "In HSE06 some of the charge is in a band at a charge of −2, so that state is left out.", "In r²SCAN another spin lay about as low at a charge of +3 and −1. The hybrid may not have been run with that spin, so such a charge may be more stable than it seems here."]}, "run_times": {"this_property": ["Our DFT code, r²SCAN single point (20 atoms, 24 k-points): 14 s on 4 vCPUs (Intel Xeon 6975P-C).", "Our DFT code, HSE06 single point with band energies (20 atoms, 30 k-points, bands at 3 k-points): 3.9 min on 16 vCPUs (AMD EPYC).", "Our DFT code, r²SCAN single point with band energies (20 atoms, 48 k-points, bands at 4 k-points): 21 s on 4 vCPUs (Intel Xeon).", "Our DFT code, r²SCAN DFPT Γ-point phonons, permittivity and Born charges with their ground state (20 atoms, 40 k-points, further k-points of its own for the field's response): 5.2 min on 4 vCPUs (AMD EPYC).", "pydefect, finite-size charge corrections, 50 runs: 1 to 4 s each on 4 vCPUs, summing to 1.8 min.", "Its runs, timed or not, include those on the perfect crystal, and the semilocal search for the defect's structures."]}}